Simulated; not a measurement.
{"formula": "Sc4InN3", "space_group": "P6_3/mmc", "property": "band gap", "method": {"name": "HSE06, without phonons or spin–orbit coupling, but for the values that name the coupling", "program": "dft", "known_error": "In our tests HSE06 closed several narrow gaps, of up to 0.3 eV, and an optical one of 0.75 eV. A zero can also be false where the real crystal has a lower symmetry."}, "notes": ["The calculation keeps the crystal's symmetry, so it could miss a gap that needs orbitals or charges to order, or atoms to pair."], "structure": {"cell": {"a": 3.224, "c": 25.209}, "sites": [["Sc", "4e", 0, 0, 0.1492], ["Sc", "4f", "1/3", "2/3", 0.0497], ["In", "2c", "1/3", "2/3", 0.25], ["N", "2a", 0, 0, 0], ["N", "4f", "1/3", "2/3", 0.605]], "relaxed_in": "r²SCAN", "starting_structure": "a calculated one from the Open Quantum Materials Database"}, "values": {"band_gap_eV": 0.0, "band_gap_with_spin_orbit_eV": 0.0}, "ground_state": {"method": "r²SCAN", "program": "dft", "energy_above_hull_meV_per_atom": 0, "band_gap_eV": 0.0, "magnetic_order": "none"}, "notes_on_the_results": {"notes": ["When HSE06 is made self-consistent with spin–orbit coupling, there is still no gap."]}, "run_times": {"this_property": ["HSE06 single point with band energies (16 atoms, 162 k-points, bands at 2 k-points): 2.9 min on 16 vCPUs (AMD EPYC).", "r²SCAN+SOC single point with band energies (16 atoms, 200 k-points, with a search for the band edges over many further k-points): 17 s on 16 vCPUs (AMD EPYC).", "HSE06+SOC single point with band energies (16 atoms, 162 k-points, bands at 1 k-point): 12 min on 32 vCPUs (AMD EPYC).", "Together these used 7.1 vCPU-hours."]}}